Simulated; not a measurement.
{"formula": "K2TlNp2O7", "space_group": "P-1", "property": "magnetic ground state among collinear orders", "method": {"name": "r²SCAN+U (U = 1 eV on Np)", "program": "dft", "known_error": "Our tests don't give its error for the magnetic order of a compound of Np or Pu, and it can choose the wrong order, or give one to a crystal that really has none."}, "notes": ["The moments are spins alone, and a site's is that within a sphere whose radius is about 0.4 of its atom's shortest bond.", "A label such as Np2 counts that element's sites, in the structure's order.", "The values with spin–orbit coupling rest on a further run, with no atom moved and the spins started along c. All the others leave it out. A small change in an actinide's spin doesn't show that the coupling matters little.", "The moments on neptunium are the spins alone, without the orbital moment, which opposes the spin and is usually as large or larger. The real moments on neptunium, and their order, may be quite different, or they may vanish.", "With spin–orbit coupling a gap in r²SCAN+U is usually too narrow, so it needn't be nearer the real one than the gap without.", "With a U, an order of the f orbitals can distort a crystal far more than it really does."], "caution": "Some of these results are doubtful; see the notes after them.", "structure": {"cell": {"a": 6.12, "b": 6.125, "c": 11.312, "alpha": 89.83, "beta": 74.47, "gamma": 89.98}, "sites": [["K", "2i", 0.0602, 0.2492, 0.3796], ["K", "2i", 0.4389, 0.2498, 0.6209], ["Tl", "2i", 0.2507, 0.2507, 0.0001], ["Np", "2i", 0.1519, 0.7506, 0.1949], ["Np", "2i", 0.3503, 0.7494, 0.8007], ["O", "2i", 0.0629, 0.7524, 0.3699], ["O", "2i", 0.1103, 0.9884, 0.8013], ["O", "2i", 0.1109, 0.5113, 0.8023], ["O", "2i", 0.2459, 0.7491, 0.0095], ["O", "2i", 0.411, 0.4901, 0.1965], ["O", "2i", 0.412, 0.0126, 0.1975], ["O", "2i", 0.4412, 0.7483, 0.6214]], "relaxed_in": "r²SCAN+U (U = 1 eV on Np)", "starting_structure": "a calculated one from the Alexandria database"}, "values": {"magnetic_order": "antiferromagnetic", "kind_of_order_is_decided_in_this_method": true, "net_moment_μB_per_formula_unit": 0.0, "site_moments_μB": {"Np2": [1.06, -1.06], "Np1": [1.65, -1.65], "O4": [0.05, -0.05], "O7": [0.08, -0.08], "O1": [0.11, -0.11], "O3": [0.05, -0.05], "O6": [0.05, -0.05], "O2": [0.06, -0.06], "O5": [0.05, -0.05]}, "with_spin_orbit": {"sizes_of_spin_moments_μB": {"Np": {"from": 0.98, "to": 1.55}}}, "without_it_on_the_same_k_points": {"sizes_of_spin_moments_μB": {"Np": {"from": 1.06, "to": 1.65}}}, "list_of_orders_from_another_structure_or_filling": [{"order": "spins opposed in all of the Np–Np pairs at 4.27 Å, all at 4.32 Å and half at 7.27 Å", "energy_meV_per_magnetic_atom": -25}, {"order": "spins opposed in all of the Np–Np pairs at 4.27 Å, none at 4.32 Å and none at 7.27 Å", "energy_meV_per_magnetic_atom": -11.2}, {"order": "the ground state's order (spins opposed in all of the Np–Np pairs at 4.27 Å, none at 4.32 Å and all at 7.27 Å)", "energy_meV_per_magnetic_atom": -11.0}, {"order": "spins opposed in none of the Np–Np pairs at 4.27 Å, all at 4.32 Å and half at 7.27 Å", "energy_meV_per_magnetic_atom": -5.9}, {"order": "parallel spins", "energy_meV_per_magnetic_atom": 0}]}, "ground_state": {"method": "r²SCAN+U", "program": "dft", "energy_above_hull_meV_per_atom": 45}, "notes_on_the_results": {"notes": ["By their coarse meshes of k-points, the list's energies can be several meV off.", "The runs in the list of orders had another structure, spin state or filling of the orbitals than the ground state, so their energies don't measure the coupling of its spins.", "The crystal's structure is within 0.1 Å of space group Cmcm.", "The crystal's relaxation began in space group I4/mmm with 12 atoms in the primitive cell, and didn't keep that symmetry.", "Spins are opposed in all of the Np1–Np2 pairs at 4.30 Å and in none at 4.33 Å. The spins form alternating (001) layers, 4.3 to 6.6 Å apart. The pairs that O bridges at over 140° are Np–O–Np at 4.30 Å (180°), all opposed; and Np–O–Np at 4.33 Å (179 to 180°), all parallel.", "This is the lowest state found from nine collinear starts. The list's distances and energies, per Np, are from rougher runs with fewer k-points, on the structure to which parallel spins first relaxed. With the two compared states relaxed and with the full k-points, this state lies 9.2 meV per Np below parallel spins. The order that is lowest in the list ends 2.1 meV per Np above this one. The list leaves out further states, from −0.1 up. In the list, the states at −11.2, −11.0 and 0 are metals.", "Parallel spins gain 149 meV per Np by a distortion that changes the crystal's symmetry, to which an opposed order led, and the comparison allows for that. Much of that gain may come from another filling of the f orbitals, and not from the atoms' moves.", "The electrons with a U may settle in several states, and this is the lowest that a search found in this cell. The orbitals with a U have less symmetry than the starting structure, and the atoms were free to follow. A run that starts from free atoms' orbitals, with high parallel spins, ends instead in a metal. That lies 14 meV per atom above the lowest state that a search of the orbitals finds, with both on a starting guess that a learned potential had relaxed and DFT hadn't."]}}